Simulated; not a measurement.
{"formula": "Ag2ZnSiTe4", "space_group": "I-4", "property": "point defect", "of": {"defect": "Te vacancy"}, "method": {"name": "DD-RSH-CAM supercell at one k-point, with the atoms held where r²SCAN+rVV10 left them after a search in PBEsol, and corrected for its size", "program": "VASP 6.6.1, with our DFT code for the band gap and the permittivities, and pydefect 0.10.1 for the correction", "known_error": "Seven anion vacancies' levels were 0.2 eV from measured ones on average."}, "notes": ["Charges from +2 to −2 were calculated, in a supercell of 48 atoms whose images lie 11.6 Å apart. There, at one mean-value k-point, away from Γ, VASP relaxed 14 defect structures with PBEsol, and then, with r²SCAN+rVV10, the best at each charge that the defect held. A relaxation stops, often at its first step in the second functional, once it is predicted to gain under 4 meV more in the first or 8 meV in the second, and that gain is counted. One that runs out of steps may have up to 50 meV left. The size correction (after Kumagai and Oba) uses a static permittivity of 11.1 to 11.2 by axis.", "Only the nearest neighbours are listed, so longer bonds may be left out.", "The remaining notes are on the crystal's structure and ground state.", "r²SCAN+rVV10 puts Cu's and Ag's filled d levels too high, so such a compound's gap is typically 0.6 to 1.1 eV too narrow, and can close.", "With spin–orbit coupling a gap in r²SCAN+rVV10 is usually too narrow, so it needn't be nearer the real one than the gap without."], "caution": "Some of these results are doubtful; see the notes after them.", "structure": {"cell": {"a": 6.303, "c": 11.82}, "sites": [["Ag", "2a", 0, 0, 0], ["Ag", "2c", 0, 0.5, 0.25], ["Zn", "2b", 0, 0, 0.5], ["Si", "2d", 0, 0.5, 0.75], ["Te", "8g", 0.2242, 0.2593, 0.627]], "relaxed_in": "r²SCAN+rVV10", "starting_structure": "a calculated one, made by putting other elements into a structure from the Materials Project or the Crystallography Open Database and relaxing it with the learned potential PET-OMat"}, "values": {"host_band_gap_eV": 1.81, "stable_charges": [2, 0, -2], "transition_levels": [{"charges": "+2/0", "above_valence_band_eV": 0.13, "below_conduction_band_eV": 1.68}, {"charges": "0/-2", "above_valence_band_eV": 1.29, "below_conduction_band_eV": 0.52}]}, "ground_state": {"method": "r²SCAN+rVV10", "program": "our DFT code", "energy_above_hull_meV_per_atom": 0, "magnetic_order": "none"}, "notes_on_the_results": {"notes": ["VASP then ran DD-RSH-CAM on five of the defect's structures and on the perfect cell, with the atoms held. Those are the states that were stable in r²SCAN or might become so, and the hybrid hasn't tested any other charge. The valence-band top is the perfect cell's highest level, moved by r²SCAN's step from its k-point to the true top, and the gap of 1.8 eV is DD-RSH-CAM's by our DFT code. These values leave out spin–orbit coupling, which narrows the ground state's gap by 0.18 eV. DD-RSH-CAM's share of exact exchange falls from 100% at short range to 11% at long range, which is the inverse of the crystal's electronic permittivity, and is half way between at 0.4 Å.", "As the Fermi level rises through the gap, the defect's charge goes from +2 to 0, then −2. (+2/0) lies 0.13 eV above the valence-band top and 1.68 eV below the conduction-band bottom. It takes more than one electron at once (negative U), and there the charge +1 lies 0.11 eV higher. (0/−2) lies 1.29 eV above the valence-band top and 0.52 eV below the conduction-band bottom. It takes more than one electron at once (negative U), and there the charge −1 lies 0.10 eV higher.", "Counting from the valence-band top, the study from r²SCAN+rVV10's energies, in HSE06's gap of 1.6 eV, has (+2/0) at 0.01 eV; (0/−1) at 0.98 eV; (−1/−2) at 1.02 eV. That puts (+2/0) 1.55 eV, (0/−1) 0.58 eV and (−1/−2) 0.54 eV below HSE06's conduction-band bottom.", "At a charge of +2, its nearest Si (at first 2.53 Å away) moves about 0.55 Å outwards, its nearest Zn (at first 2.63 Å away) moves about 0.7 Å outwards, and its 2 nearest Ag (at first 2.75 to 2.79 Å away) move about 0.65 Å outwards. At a charge of 0, one Ag atom nearby moves 1.6 Å towards the site, and then has 1 Si at 2.52 Å and 1 Ag at 3.09 Å. At a charge of −2, one Ag atom nearby moves 1.9 Å towards the site, and then has 1 Si at 2.48 Å, 1 Zn at 2.63 Å and 1 Ag at 2.76 Å.", "That near the valence-band top, and at so high a charge, (+2/0) may not lie in the gap at all, given the error of the correction for the cell's size."]}, "run_times": {"this_property": ["Our DFT code, r²SCAN DFPT permittivity and Born charges with their ground state (8 atoms, 5×5×5 k-mesh, 6×6×6 k-mesh for the field's response in a reduced basis): 3.4 min on 16 vCPUs (Intel Xeon).", "Our DFT code, RPA@r²SCAN dielectric matrix at one q-point with its ground state (8 atoms, 4 k-points, 980 empty bands, 150 eV screening cutoff): 14 s on 16 vCPUs (AMD EPYC).", "Our DFT code, DD-RSH-CAM single point (8 atoms, 75 k-points): 52 s on 16 vCPUs (AMD EPYC).", "Our DFT code, DD-RSH-CAM's screened stand-in single point with band energies (8 atoms, 75 k-points, bands at 4 k-points): 72 s on 16 vCPUs (AMD EPYC).", "Our DFT code, r²SCAN single point, 2 runs (8 atoms): 7 s (36 k-points) and 16 s (200 k-points) on 4 vCPUs (Intel Xeon).", "Our DFT code, r²SCAN single point with band energies, 3 runs (8 atoms): from 10 s (75 k-points, bands at 4 k-points) to 23 s (36 k-points, bands at 62 k-points) on 4 vCPUs (Intel Xeon), summing to 44 s.", "Our DFT code, HSE06 single point with band energies (8 atoms, 75 k-points, bands at 4 k-points): 75 s on 16 vCPUs (Intel Xeon).", "Our DFT code, r²SCAN DFPT Γ-point phonons, permittivity and Born charges with their ground state (8 atoms, 5×5×5 k-mesh, 6×6×6 k-mesh for the field's response in a reduced basis): 12 min on 16 vCPUs (Intel Xeon).", "pydefect, finite-size charge corrections, 19 runs: 2 to 3 s each on 4 vCPUs, summing to 41 s.", "Its runs, timed or not, include those on the perfect crystal, and the semilocal search for the defect's structures."]}}